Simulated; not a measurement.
{"formula": "GeSe2", "space_group": "Fdd2", "property": "electric field gradients and quadrupole couplings", "method": {"name": "r²SCAN+rVV10", "program": "dft", "known_error": "In our tests on 74 crystals, 83 quadrupole couplings of various elements lay typically 10% from the measured ones, and within 25% four times in five, though small ones can be far off."}, "notes": ["The gradients are for atoms at rest. Vzz is the tensor's principal value of largest size. A coupling is the size of eQVzz/h, for the isotope's tabulated quadrupole moment Q (Stone, IAEA, INDC(NDS)-0833, 2021). A site's number counts its element's sites in the structure's order.", "The remaining notes are on the crystal's structure and ground state.", "The gap in r²SCAN+rVV10 is typically 20 to 30% too narrow, by our tests."], "caution": "The crystal's structure or ground state is in some doubt; see the notes after the results.", "values": {"sites": {"Ge1": {"Vzz_1e21_V_per_m2": -2.33, "asymmetry": 0.04, "Vzz_axis": "at 29° to its shortest bond (to Se)", "isotope": "73Ge", "quadrupole_coupling_size_MHz": 11.1, "highest_NQR_line_MHz": 1.84}, "Ge2": {"Vzz_1e21_V_per_m2": -1.46, "asymmetry": 0.47, "Vzz_axis": "at 18° to its shortest bond (to Se)", "isotope": "73Ge", "quadrupole_coupling_size_MHz": 6.93, "highest_NQR_line_MHz": 1.13}, "Se1": {"Vzz_1e21_V_per_m2": -42.6, "asymmetry": 0.33}, "Se2": {"Vzz_1e21_V_per_m2": -43.8, "asymmetry": 0.29}, "Se3": {"Vzz_1e21_V_per_m2": -45.7, "asymmetry": 0.34}}}, "structure": {"cell": {"a": 12.382, "b": 23.671, "c": 7.163}, "sites": [["Ge", "8a", 0, 0, 0], ["Ge", "16b", 0.1235, 0.1383, -0.0163], ["Se", "16b", 0.0484, 0.0746, 0.2051], ["Se", "16b", 0.0579, 0.1288, 0.6748], ["Se", "16b", 0.0866, 0.2306, 0.0891]], "relaxed_in": "r²SCAN+rVV10", "starting_structure": "a calculated one from the Materials Project"}, "ground_state": {"method": "r²SCAN+rVV10", "program": "dft", "energy_above_hull_meV_per_atom": 11, "magnetic_order": "none"}, "notes_on_the_results": {"notes": ["By Löwdin's projections, Ge1's p orbital along the axis of Vzz holds 0.77 electrons, and the two across it 0.74 each on average; Ge2's p orbital along the axis of Vzz holds 0.76 electrons, and the two across it 0.75 each on average. These counts move charge from anions to cations, so they compare only between sites with like neighbours, and to about 0.03 electron. In our tests an imbalance of under 0.2 electron followed the gradient poorly.", "The remaining notes are on the crystal's structure and ground state.", "The crystal lies 11 meV per atom above another structure of this formula, one from the Materials Project in space group I-42d."]}, "run_times": {"this_property": ["r²SCAN+rVV10 single point with electric field gradients (18 atoms, 81 k-points): 21 s on 16 vCPUs (AMD EPYC).", "r²SCAN+rVV10 single point (18 atoms, 81 k-points): 31 s on 16 vCPUs (AMD EPYC).", "Together these used 14 vCPU-minutes."]}}